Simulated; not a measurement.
{"material": "Mg(0001) on Al-ended V₂AlC(0001) (211 MAX structure)", "family": "metal films on conducting carbides and nitrides", "design": {"metal": "Mg(0001)", "substrate": "V2AlC(0001):Al"}, "interface": "Mg(0001) on Al-ended V₂AlC(0001) (211 MAX structure)", "metal_structure": "hcp", "model": "A clean film on a clean face, at 0 K. It is strained to a common cell with at least six of its atoms to a layer, and never to a smaller one or a multiple of that, even where the two lattices match, so it usually meets the face at many different sites. The work of adhesion is the work to part them, or twice the metal's surface energy if that is less. The contact angle follows from it by the Young–Dupré equation.", "method": "r²SCAN+rVV10 with PAW at 450 eV, in the DFT code. The learned potential PET-MAD searched for the face's reconstruction and the film's placing, and DFT relaxed the lowest that it found, with the ceramic's lower half held and the film's outer layers rigid. There is no dipole correction. Each material's crystal and surface energy, and an insulator's band edges, were calculated once beforehand, and aren't among this design's timed runs.", "check_against_measurements": {"summary": "The work of adhesion was compared with published wetting, mostly read at second hand (Samsonov 1980, Xiao 1996, Nicholas 1998, Frage 2002, and others). Nearly all is of liquid drops, whose works were divided by 0.78, the median ratio of the liquids' measured tensions to the calculated surface energies. Only six pairs on these crystals were scored, too few for a verdict. Changes between Ag, Cu, Co and Ni on TiN were 0.89 J/m² off, against 1.68 for predicting none. The one change of substrate was 2.7 J/m² off, against a single doubtful angle for Co on ZrN, so the least change is supported only for a change of metal. On TiN and TiC, Ag, Cu, Co and Sn came out 0.5 to 1.2 J/m² too high. Pairs that reacted in the laboratory or were disputed were left out, though some are allowed here, such as Co on TiC. The angle was not scored, and the height is unchecked. Those six are all on the rock salt structure. Two that were found later, Cu on Mo₂C and Ag on Ti₂SnC, were missed by 0.1 and 0.2 J/m². The second was calculated to wet fully, so its value is just twice silver's surface energy. The other structures are unchecked, as are films of Sb, Bi and compounds.", "properties": {"work of adhesion": {"bar": "missed, with an error in a change of 1.30 J/m² where at most 0.45 was allowed, on 4 independent changes where 8 were needed", "least_change_taken_as_resolved": "1.5 J/m²"}}}, "known_limit": "The work to part is the strained film's, while the metal's surface energy is the unstrained one. The contact angle, the cap on the work of adhesion and any interface energy therefore mix the two, and may be biased where the strain changes the film's area by over 5%, as it does in this cell. The size of that bias wasn't calculated.", "warnings": ["This face's ending names its highest atoms, or an ionic crystal's highest cation, which needn't make up its whole outer plane."], "work_of_adhesion_J_per_m2": 1.33, "work_to_part_J_per_m2": 1.84, "work_to_part_before_sides_relax_J_per_m2": 1.9, "work_to_part_by_PET_MAD_J_per_m2": 1.55, "given_back_as_sides_relax_J_per_m2": {"film": 0.04, "ceramic": 0.02}, "contact_angle_degrees": 0, "metal_surface_energy_J_per_m2": 0.66, "ceramic_surface_energy_mean_of_both_faces_J_per_m2": 2.72, "first_layer_above_highest_ceramic_atom_angstrom": 2.47, "first_layer_to_nearest_ceramic_atom": {"Mg–Al": {"least_angstrom": 2.71, "mean_angstrom": 2.81, "film_atoms": 7, "film_atoms_near_the_least": 7, "near_means_within_angstrom": 0.35}, "Mg–V": {"least_angstrom": 4.63, "mean_angstrom": 4.78, "film_atoms": 7, "film_atoms_near_the_least": 6, "near_means_within_angstrom": 0.35}, "Mg–C": {"least_angstrom": 5.8, "mean_angstrom": 5.89, "film_atoms": 7, "film_atoms_near_the_least": 7, "near_means_within_angstrom": 0.35}}, "in_the_top_angstrom_of_a_cell_of_the_bare_face": "1 Al", "area_angstrom2": 64.6, "film_principal_strains": [0.0257, 0.0257], "angle_as_laid_between_film_shortest_in_plane_bond_and_face_shortest_repeat_degrees": 19.1, "k_mesh": [4, 4, 1], "crystals": ["V₂AlC is indexed in P63/mmc, with a = 2.880 Å, c = 13.098 Å, as DFT relaxed it. It started from the Materials Project's entry mp-1025497, which PET-MAD relaxed first."], "structure_relaxed_by_PET_MAD": {"cell_angstrom": [[8.64, 0.0, 0.0], [4.32, 7.482, 0.0], [0.0, 0.0, 32.15]], "elements": ["Al", "Al", "Al", "Al", "Al", "Al", "Al", "Al", "Al", "V", "V", "V", "V", "V", "V", "V", "V", "V", "C", "C", "C", "C", "C", "C", "C", "C", "C", "V", "V", "V", "V", "V", "V", "V", "V", "V", "Al", "Al", "Al", "Al", "Al", "Al", "Al", "Al", "Al", "V", "V", "V", "V", "V", "V", "V", "V", "V", "C", "C", "C", "C", "C", "C", "C", "C", "C", "V", "V", "V", "V", "V", "V", "V", "V", "V", "Mg", "Mg", "Mg", "Mg", "Mg", "Mg", "Mg", "Mg", "Mg", "Mg", "Mg", "Mg", "Mg", "Mg", "Mg", "Mg", "Mg", "Mg", "Mg", "Mg", "Mg", "Mg", "Mg", "Mg", "Mg", "Mg", "Mg", "Mg"], "positions_angstrom": [[4.367, 5.824, 16.446], [1.441, 0.824, 16.498], [2.903, 3.407, 16.448], [7.268, 5.75, 16.441], [4.297, 0.874, 16.45], [5.758, 3.33, 16.331], [10.084, 5.813, 16.503], [7.109, 0.809, 16.444], [8.612, 3.27, 16.443], [5.767, 6.651, 14.305], [2.876, 1.664, 14.306], [4.318, 4.162, 14.277], [8.645, 6.648, 14.305], [5.755, 1.655, 14.276], [7.208, 4.152, 14.275], [11.518, 6.646, 14.304], [8.639, 1.654, 14.305], [10.079, 4.157, 14.305], [8.64, -0.006, 13.167], [10.076, 2.492, 13.168], [11.514, 4.987, 13.157], [2.881, -0.0, 13.168], [4.314, 2.492, 13.154], [5.761, 4.99, 13.154], [5.759, -0.006, 13.156], [7.2, 2.488, 13.153], [8.642, 4.989, 13.156], [4.319, 5.82, 12.032], [1.439, 0.827, 12.039], [2.873, 3.32, 12.032], [7.2, 5.821, 12.032], [4.314, 0.826, 12.031], [5.759, 3.322, 12.025], [10.079, 5.816, 12.031], [7.203, 0.824, 12.031], [8.643, 3.319, 12.031], [5.76, 6.651, 9.853], [2.88, 1.663, 9.853], [4.32, 4.157, 9.853], [8.64, 6.651, 9.853], [5.76, 1.663, 9.853], [7.2, 4.157, 9.853], [11.52, 6.651, 9.853], [8.64, 1.663, 9.853], [10.08, 4.157, 9.853], [4.318, 5.821, 7.694], [1.438, 0.833, 7.694], [2.878, 3.327, 7.694], [7.198, 5.821, 7.694], [4.318, 0.833, 7.694], [5.758, 3.327, 7.694], [10.078, 5.821, 7.694], [7.198, 0.833, 7.694], [8.638, 3.327, 7.694], [8.638, 0.002, 6.545], [10.078, 2.496, 6.545], [11.518, 4.99, 6.545], [2.878, 0.002, 6.545], [4.318, 2.496, 6.545], [5.758, 4.99, 6.545], [5.758, 0.002, 6.545], [7.198, 2.496, 6.545], [8.638, 4.99, 6.545], [5.758, 6.653, 5.5], [2.878, 1.665, 5.5], [4.318, 4.159, 5.5], [8.638, 6.653, 5.5], [5.758, 1.665, 5.5], [7.198, 4.159, 5.5], [11.518, 6.653, 5.5], [8.638, 1.665, 5.5], [10.078, 4.159, 5.5], [8.759, 4.535, 18.967], [11.836, 5.231, 18.967], [12.669, 8.804, 18.932], [14.804, 6.485, 18.929], [15.749, 9.511, 18.928], [18.311, 7.541, 18.965], [14.423, 3.251, 19.081], [13.825, 10.074, 21.491], [12.554, 3.593, 21.534], [13.137, 6.84, 21.493], [15.625, 4.719, 21.535], [16.276, 7.86, 21.489], [10.093, 5.764, 21.537], [19.384, 8.972, 21.538], [8.86, 4.337, 24.087], [11.946, 5.406, 24.087], [12.563, 8.613, 24.087], [15.032, 6.475, 24.087], [15.649, 9.682, 24.087], [18.118, 7.544, 24.087], [14.415, 3.268, 24.087], [13.798, 10.038, 26.65], [12.563, 3.625, 26.65], [13.18, 6.831, 26.65], [15.649, 4.694, 26.65], [16.266, 7.9, 26.65], [10.095, 5.762, 26.65], [19.352, 8.969, 26.65]]}, "structure_relaxed_by_DFT": {"cell_angstrom": [[8.64, 0.0, 0.0], [4.32, 7.482, 0.0], [0.0, 0.0, 32.15]], "elements": ["Al", "Al", "Al", "Al", "Al", "Al", "Al", "Al", "Al", "V", "V", "V", "V", "V", "V", "V", "V", "V", "C", "C", "C", "C", "C", "C", "C", "C", "C", "V", "V", "V", "V", "V", "V", "V", "V", "V", "Al", "Al", "Al", "Al", "Al", "Al", "Al", "Al", "Al", "V", "V", "V", "V", "V", "V", "V", "V", "V", "C", "C", "C", "C", "C", "C", "C", "C", "C", "V", "V", "V", "V", "V", "V", "V", "V", "V", "Mg", "Mg", "Mg", "Mg", "Mg", "Mg", "Mg", "Mg", "Mg", "Mg", "Mg", "Mg", "Mg", "Mg", "Mg", "Mg", "Mg", "Mg", "Mg", "Mg", "Mg", "Mg", "Mg", "Mg", "Mg", "Mg", "Mg", "Mg"], "positions_angstrom": [[4.366, 5.829, 16.395], [1.44, 0.826, 16.427], [2.901, 3.422, 16.395], [7.282, 5.749, 16.39], [4.293, 0.87, 16.396], [5.757, 3.333, 16.302], [10.083, 5.812, 16.441], [7.096, 0.802, 16.395], [8.615, 3.272, 16.39], [5.766, 6.648, 14.261], [2.877, 1.668, 14.262], [4.318, 4.16, 14.238], [8.644, 6.652, 14.258], [5.757, 1.66, 14.238], [7.202, 4.155, 14.238], [11.519, 6.645, 14.258], [8.634, 1.656, 14.261], [10.075, 4.158, 14.259], [8.641, -0.005, 13.139], [10.075, 2.493, 13.139], [11.514, 4.988, 13.129], [2.882, 0.002, 13.139], [4.315, 2.494, 13.125], [5.761, 4.99, 13.125], [5.761, -0.004, 13.13], [7.2, 2.49, 13.125], [8.642, 4.991, 13.129], [4.318, 5.82, 12.002], [1.439, 0.83, 12.01], [2.874, 3.325, 12.003], [7.201, 5.823, 12.002], [4.318, 0.829, 12.003], [5.759, 3.324, 11.997], [10.079, 5.819, 12.0], [7.201, 0.826, 12.002], [8.64, 3.324, 12.002], [5.76, 6.651, 9.853], [2.88, 1.663, 9.853], [4.32, 4.157, 9.853], [8.64, 6.651, 9.853], [5.76, 1.663, 9.853], [7.2, 4.157, 9.853], [11.52, 6.651, 9.853], [8.64, 1.663, 9.853], [10.08, 4.157, 9.853], [4.318, 5.821, 7.694], [1.438, 0.833, 7.694], [2.878, 3.327, 7.694], [7.198, 5.821, 7.694], [4.318, 0.833, 7.694], [5.758, 3.327, 7.694], [10.078, 5.821, 7.694], [7.198, 0.833, 7.694], [8.638, 3.327, 7.694], [8.638, 0.002, 6.545], [10.078, 2.496, 6.545], [11.518, 4.99, 6.545], [2.878, 0.002, 6.545], [4.318, 2.496, 6.545], [5.758, 4.99, 6.545], [5.758, 0.002, 6.545], [7.198, 2.496, 6.545], [8.638, 4.99, 6.545], [5.758, 6.653, 5.5], [2.878, 1.665, 5.5], [4.318, 4.159, 5.5], [8.638, 6.653, 5.5], [5.758, 1.665, 5.5], [7.198, 4.159, 5.5], [11.518, 6.653, 5.5], [8.638, 1.665, 5.5], [10.078, 4.159, 5.5], [8.775, 4.525, 18.911], [11.845, 5.26, 18.91], [12.669, 8.801, 18.874], [14.814, 6.493, 18.873], [15.742, 9.522, 18.871], [18.29, 7.542, 18.908], [14.42, 3.254, 19.01], [13.821, 10.078, 21.451], [12.55, 3.594, 21.484], [13.143, 6.844, 21.454], [15.621, 4.731, 21.482], [16.278, 7.874, 21.449], [10.093, 5.77, 21.491], [19.391, 8.975, 21.486], [8.86, 4.337, 24.025], [11.945, 5.406, 24.025], [12.563, 8.613, 24.025], [15.031, 6.475, 24.025], [15.648, 9.682, 24.025], [18.117, 7.544, 24.025], [14.414, 3.268, 24.025], [13.797, 10.038, 26.587], [12.562, 3.624, 26.587], [13.18, 6.831, 26.587], [15.648, 4.693, 26.587], [16.265, 7.9, 26.587], [10.094, 5.762, 26.587], [19.351, 8.969, 26.587]]}, "work_of_adhesion_is_capped": "The calculated work to part is larger than the metal's own work of cohesion, so the work of adhesion is the latter. The work to part is the interface's, and a margin of under about 0.1 J/m² doesn't settle which would break first.", "run_times": ["search of a film's placings with PET-MAD (100 atoms): 34 s on 16 vCPUs (AMD EPYC).", "r²SCAN+rVV10 relaxation of a slab, 5 runs (28 to 100 atoms): 29 to 359 s each on 16 vCPUs (AMD EPYC, Intel Xeon)."]}